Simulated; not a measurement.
{"formula": "RhIr2Pt", "space_group": "P4mm", "property": "orbital make-up of the electronic states", "method": {"name": "r²SCAN, with Löwdin's projections of the states", "program": "our DFT code", "known_error": "In our tests on 61 crystals, our DFT code and VASP agreed within 0.05 eV on a centre and 1 point on a share nine times in ten, but another choice of orbitals often changes a share by 10 to 60% of itself, and typically moves a centre by 0.1 eV, or by 0.3 for an early metal's d and 0.7 for a metal's p."}, "notes": ["Our DFT code projects the states on free atoms' orbitals, made orthogonal by Löwdin's method, and our own script averages over energy, so counts and shares are approximate.", "A shell's centre is the mean energy of the middle 80% of its filled states, over all its element's atoms, and its marks are the means around their 10% and 90% points. Its count includes its share of the bonds, so a formally empty shell has one too.", "Energies are from the Fermi level, and states are counted down to −12 eV. A shell may have gaps between its marks, so its centre is a mean and needn't be a level. Weight in a distant band can pull a mark far out, and the centre too.", "Densities of states are of both spins, and are converged to about 5%, except beside narrow peaks and in dips. Those at the Fermi level are averaged over about 0.1 eV, so beside a steep edge they take in its tail.", "The rest of the states lies in shells that aren't named, such as most elements' outer s, or in no orbital, as between the atoms. Most metals' empty p shells aren't projected on, so their neighbours' counts and shares take in part of that weight.", "These states are calculated without spin–orbit coupling, which would split Ir 5d and Pt 5d."], "values": {"filled_shells": {"Rh 4d": {"electrons_per_atom": 8.2, "centre_eV": -3.0, "lower_mark_eV": -5.8, "upper_mark_eV": -0.6}, "Ir 5d": {"electrons_per_atom": 7.8, "centre_eV": -3.97, "lower_mark_eV": -6.9, "upper_mark_eV": -0.9}, "Pt 5d": {"electrons_per_atom": 8.9, "centre_eV": -3.88, "lower_mark_eV": -6.4, "upper_mark_eV": -1.1}}, "states_at_the_fermi_level_per_eV_per_atom": 0.98, "mean_states_per_eV_per_atom_in_ranges_from_the_fermi_level": {"−1.5 to 0 eV": 1.05, "−0.3 to 0 eV": 0.95, "0 to 0.3 eV": 1.04, "0 to 1.5 eV": 0.96}, "shares_at_the_fermi_level_percent": {"Ir 5d": 47, "Rh 4d": 28, "Pt 5d": 20, "the rest": 5}, "states_at_the_fermi_level_per_eV_per_atom_of_its_element": {"Rh 4d": 1.09, "Ir 5d": 0.92, "Pt 5d": 0.79}}, "structure": {"cell": {"a": 2.722, "c": 7.75}, "sites": [["Rh", "1a", 0, 0, 0], ["Ir", "1a", 0, 0, 0.4818], ["Ir", "1b", 0.5, 0.5, 0.2423], ["Pt", "1b", 0.5, 0.5, 0.7406]], "relaxed_in": "r²SCAN", "starting_structure": "a calculated one from the Alexandria database"}, "ground_state": {"method": "r²SCAN", "program": "our DFT code", "energy_above_hull_meV_per_atom": 16, "magnetic_order": "none"}, "notes_on_the_results": {"notes": ["Within 1.5 eV of the Fermi level the density of states, per eV and atom and averaged over about 0.1 eV, is highest (1.56) at +0.50 eV. Within 1.5 eV of the Fermi level it is lowest (0.29) at the upper end of that range."]}, "run_times": {"this_property": ["Our DFT code, r²SCAN single point with density of states (4 atoms, 845 k-points, 5,184-point k-mesh for the density of states): 21 s on 4 vCPUs (AMD EPYC)."]}}